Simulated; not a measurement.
{"formula": "Ce(HCO2)3", "space_group": "R3m", "property": "magnetic ordering temperature, exchange couplings and magnons", "method": {"name": "r²SCAN+U (U = 1 eV on Ce) fit to collinear orders' energies, with a classical Monte Carlo", "program": "The DFT code and UppASD 6.0.2", "known_error": "Our tests had too few crystals with such spins to give its error."}, "notes": ["These values belong to the calculated collinear order, which may well not be the real one, and another order would have others.", "The couplings are from the energies of collinear orders, with the relaxed crystal held. 6 runs were made, in cells of up to 26 atoms. The k-meshes have 40 to 54 points.", "The Curie–Weiss temperature is much rougher than an ordering temperature, and can have the wrong sign where couplings compete.", "With the same couplings, quantum spins S would have mean-field and Curie–Weiss temperatures (S + 1)/S times as large as these classical ones.", "With a U the couplings and magnons may still be too strong. Classical spins order too low, which can hide that in the temperature.", "The remaining notes are on the crystal's structure and ground state.", "In our tests on UO₂, CeO₂ and CeF₃, the gap in r²SCAN+U was about 1 to 3 eV too narrow (against the measured gaps in Chen and Kaltsoyannis, J. Phys. Chem. C 126, 11426, 2022; Lukens et al., Chemical Science, 2023; and Itoh et al., Journal of Luminescence, 2009).", "r²SCAN+U can choose the wrong magnetic order, or give one to a crystal that really has none."], "caution": "Some of these results are doubtful; see the notes after them.", "values": {"curie_temperature_K": null}, "structure": {"cell": {"a": 10.676, "c": 4.128}, "sites": [["Ce", "3a", 0, 0, 0], ["H", "9b", 0.1617, 0.8383, 0.461], ["C", "9b", 0.1804, 0.8196, 0.2085], ["O", "9b", 0.1345, 0.8655, 0.9859], ["O", "9b", 0.2482, 0.7518, 0.1637]], "relaxed_in": "r²SCAN+U (U = 1 eV on Ce)", "starting_structure": "a measured one from the Crystallography Open Database"}, "ground_state": {"method": "r²SCAN+U", "program": "dft", "energy_above_hull_meV_per_atom": 121, "magnetic_order": "ferromagnetic", "kind_of_order_is_decided_in_this_method": false}, "notes_on_the_results": {"notes": ["Because of the f moments of Ce, none of the figures below is given as a value.", "They are fitted to E = −Σ J e·e over pairs of unit vectors, so a positive J favours parallel spins. There are 3 couplings, out to 6.8 Å, which take in those of longer bonds. The model lacks a coupling between spins two steps apart along a row of neighbours, at 8.3 Å, which no order in a merely doubled cell can show. They have as many terms as there are energies, so nothing tests the fit. The spins are Ce 1.0 μB, by the orders' net moments. Spin–orbit coupling is left out, and the functional describes the f moments of Ce badly, so what follows may be far from the truth. One of the orders lies 0.12 meV per spin below the calculated order.", "The chief couplings in meV, each with the first atom's number of such neighbours: Ce–Ce −0.06 (2 at 4.13 Å), 0.00 (6 at 6.32 Å), 0.00 (6 at 6.75 Å).", "All of one atom's couplings add up to: Ce −0.10 meV.", "Cooled in UppASD, the model ends in a spiral with a period of about 8.3 Å, 0.12 meV per spin below this order. In that state the Ce–Ce pairs at 4.13 Å that are parallel in this order have a mean cosine of −1.00, and the Ce–Ce pairs at 6.32 Å that are parallel in this order have a mean cosine of +0.50.", "In a classical Monte Carlo (UppASD) the cooled state orders at 0.17 K, against 0.52 K in mean field. That state isn't the collinear order that was calculated. The Curie–Weiss temperature is −0.39 K for these classical spins.", "The remaining notes are on the crystal's structure and ground state.", "The magnetic order is undecided, since the lowest states are too close to rank with confidence.", "The gap depends on the order: in r²SCAN+U and on the same k-points, another state, with opposed spins and no net moment, has a gap that is 0.07 eV wider."]}, "run_times": {"this_property": ["r²SCAN+U single point, 4 runs (26 atoms, spin-polarised): from 19 s to 43 s (both of those: 40 k-points) on 16 vCPUs (AMD EPYC), summing to 2.0 min.", "r²SCAN+U single point, 2 runs (26 atoms, 54 k-points, spin-polarised): 29 to 58 s each on 4 vCPUs (AMD EPYC).", "UppASD, classical Heisenberg Monte Carlo temperature scan with the model's ground state (1 spin and 7 couplings per cell, supercells of some thousands of spins): 31 s on 16 vCPUs (AMD EPYC).", "Together these used 47 vCPU-minutes."]}}